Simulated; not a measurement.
{"material": "Nb(110) on TiO₂-ended SrTiO₃(001) (cubic perovskite structure)", "family": "metal films on oxides and halides", "design": {"metal": "Nb(110)", "substrate": "SrTiO3(001):TiO2"}, "interface": "Nb(110) on TiO₂-ended SrTiO₃(001) (cubic perovskite structure)", "metal_structure": "bcc", "model": "A clean film on a clean face, at 0 K. It is strained to a common cell with at least six of its atoms to a layer, and never to a smaller one or a multiple of that, even where the two lattices match, so it usually meets the face at many different sites. The work of adhesion is the work to part them, or twice the metal's surface energy if that is less. The contact angle follows from it by the Young–Dupré equation.", "method": "r²SCAN+rVV10 with PAW at 450 eV, in the DFT code. The learned potential PET-MAD searched for the face's reconstruction and the film's placing, and DFT relaxed the lowest that it found, with the ceramic's lower half held and the film's outer layers rigid. There is no dipole correction. Each material's crystal and surface energy, and an insulator's band edges, were calculated once beforehand, and aren't among this design's timed runs.", "check_against_measurements": {"summary": "The work of adhesion was compared with published wetting, mostly read at second hand (Harding 1970, Ogino 1973, Li 1992, Gladkikh 2015, and others). Nearly all is of liquid drops, whose works were divided by 0.78, the median ratio of the liquids' measured tensions to the calculated surface energies. On 46 pairs, changes were 0.73 J/m² off, against 0.84 for predicting none, but changes of substrate alone were no better than predicting none, and Fe, Co and Ni on silica came out about 1 J/m² too low. So the least change is supported only for a change of metal. A single contact angle, fitted to all pairs, does better, at 0.60. Pairs that reacted in the laboratory were left out, though some are allowed here, such as Ti on MgO. The angle was not scored, and the height and the barrier are unchecked. Three pairs that were found later, on Y₂O₃ and BaTiO₃, were missed by 0.4 to 0.6 J/m², and leave those figures nearly as they are. Only 16 of the listed crystals were compared, so the rest are unchecked, as are films of Sb, Bi and compounds.", "properties": {"work of adhesion": {"bar": "missed, with an error in a change of 0.73 J/m² where at most 0.45 was allowed, and 73% of signs right where 80% were needed", "least_change_taken_as_resolved": "0.8 J/m²"}}, "failed": {"a work of adhesion's change between two substrates": "an error in a change of 0.68 J/m², against a bar of 0.45 and 0.60 for predicting no change"}}, "warnings": ["A barrier below about 1 eV may be no barrier at all, since r²SCAN's Fermi level stops near its own conduction edge, which lies up to 0.8 eV below HSE06's.", "There is no Hubbard U, and no spin unless the metal is a magnet, so electrons that pass to the oxide's cations are poorly described."], "work_of_adhesion_J_per_m2": 2.57, "work_to_part_J_per_m2": 2.57, "work_to_part_before_sides_relax_J_per_m2": 4.08, "work_to_part_by_PET_MAD_J_per_m2": 2.22, "given_back_as_sides_relax_J_per_m2": {"film": 0.33, "ceramic": 1.18}, "contact_angle_degrees": 88, "metal_surface_energy_J_per_m2": 2.48, "ceramic_surface_energy_mean_of_both_faces_J_per_m2": 1.43, "first_layer_above_highest_ceramic_atom_angstrom": 1.14, "first_layer_to_nearest_ceramic_atom": {"Nb–Sr": {"least_angstrom": 4.31, "mean_angstrom": 4.58, "film_atoms": 10, "film_atoms_near_the_least": 8, "near_means_within_angstrom": 0.35}, "Nb–O": {"least_angstrom": 2.12, "mean_angstrom": 2.18, "film_atoms": 10, "film_atoms_near_the_least": 10, "near_means_within_angstrom": 0.35}, "Nb–Ti": {"least_angstrom": 2.65, "mean_angstrom": 2.84, "film_atoms": 10, "film_atoms_near_the_least": 8, "near_means_within_angstrom": 0.35}}, "in_the_top_angstrom_of_a_cell_of_the_bare_face": "2 O and 1 Ti", "area_angstrom2": 75.9, "film_principal_strains": [0.0111, -0.022], "angle_as_laid_between_film_shortest_in_plane_bond_and_face_shortest_repeat_degrees": 15.9, "k_mesh": [5, 2, 1], "electron_barrier_with_HSE06_edges_eV": 0.09, "ceramic_HSE06_gap_on_its_mesh_eV": 3.36, "barrier_range_over_the_middle_atoms_eV": 0.55, "barrier_definition": "The bulk's HSE06 conduction edge, lined up on the electrostatic potential at the slab's middle atoms, less the slab's r²SCAN+rVV10 Fermi level. The range is the span of those atoms' line-ups. That span is between single sites of a thin, relaxed slab, and isn't the mean's error. In 173 test designs the innermost atoms alone moved the mean by at most about 0.25 eV.", "bulk_HSE06_and_r2SCAN_edges_seconds_on_16_CPUs": 19, "structure_relaxed_by_PET_MAD": {"cell_angstrom": [[3.897, 3.897, 0.0], [-11.691, 7.794, 0.0], [0.0, 0.0, 30.232]], "elements": ["Sr", "Sr", "Sr", "Sr", "Sr", "O", "O", "O", "O", "O", "Ti", "Ti", "Ti", "Ti", "Ti", "O", "O", "O", "O", "O", "O", "O", "O", "O", "O", "Sr", "Sr", "Sr", "Sr", "Sr", "O", "O", "O", "O", "O", "Ti", "Ti", "Ti", "Ti", "Ti", "O", "O", "O", "O", "O", "O", "O", "O", "O", "O", "Sr", "Sr", "Sr", "Sr", "Sr", "O", "O", "O", "O", "O", "Ti", "Ti", "Ti", "Ti", "Ti", "O", "O", "O", "O", "O", "O", "O", "O", "O", "O", "Nb", "Nb", "Nb", "Nb", "Nb", "Nb", "Nb", "Nb", "Nb", "Nb", "Nb", "Nb", "Nb", "Nb", "Nb", "Nb", "Nb", "Nb", "Nb", "Nb", "Nb", "Nb", "Nb", "Nb", "Nb", "Nb", "Nb", "Nb", "Nb", "Nb", "Nb", "Nb", "Nb", "Nb", "Nb", "Nb", "Nb", "Nb", "Nb", "Nb"], "positions_angstrom": [[-7.793, 7.795, 5.688], [-3.896, 3.898, 5.688], [-3.896, 7.795, 5.688], [-11.69, 7.795, 5.688], [0.001, 3.898, 5.688], [-5.846, 9.743, 5.5], [-1.949, 5.846, 5.5], [-5.846, 5.846, 5.5], [1.948, 1.948, 5.5], [-1.949, 1.948, 5.5], [-5.844, 9.743, 7.4], [-1.947, 5.846, 7.4], [-5.844, 5.846, 7.4], [-9.741, 9.743, 7.4], [-1.947, 1.949, 7.4], [-7.794, 9.743, 7.446], [-3.897, 5.846, 7.446], [-7.794, 5.846, 7.446], [0.0, 1.949, 7.446], [0.0, 5.846, 7.446], [-5.844, 7.794, 7.447], [-1.947, 3.897, 7.447], [-5.844, 3.897, 7.447], [-9.741, 7.794, 7.447], [1.95, 3.897, 7.447], [-7.794, 7.794, 9.417], [-3.897, 3.897, 9.417], [-3.897, 7.794, 9.417], [0.0, 0.0, 9.417], [0.0, 3.897, 9.417], [-5.846, 9.743, 9.417], [-1.949, 5.846, 9.417], [-5.846, 5.846, 9.417], [1.948, 1.948, 9.417], [-1.949, 1.948, 9.417], [-5.856, 9.767, 11.347], [-1.958, 5.848, 11.31], [-5.842, 5.845, 11.309], [1.944, 1.949, 11.333], [-1.946, 1.927, 11.349], [-7.783, 9.763, 11.381], [-3.895, 5.844, 11.362], [-7.767, 5.839, 11.415], [-0.005, 1.926, 11.38], [-0.022, 5.852, 11.417], [-5.84, 7.78, 11.436], [-1.946, 3.911, 11.438], [-5.843, 3.897, 11.35], [-9.709, 7.796, 11.363], [1.922, 3.894, 11.364], [-7.821, 7.856, 13.247], [-3.893, 3.857, 13.196], [-3.902, 7.838, 13.2], [-7.796, 11.692, 13.29], [0.033, 3.833, 13.246], [-5.828, 9.791, 13.338], [-2.079, 5.983, 13.434], [-5.719, 5.71, 13.436], [1.95, 1.947, 13.337], [-1.957, 1.902, 13.337], [-5.843, 9.802, 15.299], [-1.884, 5.725, 15.303], [-5.905, 5.966, 15.307], [-9.741, 9.742, 15.316], [-1.948, 1.896, 15.302], [-7.718, 9.391, 15.39], [-3.91, 5.844, 16.363], [-7.731, 6.304, 15.388], [-0.075, 2.301, 15.388], [-0.061, 5.385, 15.384], [-5.311, 7.817, 15.336], [-2.494, 3.878, 15.333], [-5.852, 3.891, 15.878], [-10.086, 7.844, 15.406], [2.283, 3.849, 15.405], [-0.421, 2.342, 17.539], [2.375, 3.624, 17.539], [-2.878, 3.853, 17.431], [0.1, 5.138, 17.55], [-5.417, 5.155, 17.787], [-2.391, 6.531, 17.778], [-7.895, 6.553, 17.549], [-4.923, 7.842, 17.432], [-10.171, 8.069, 17.542], [-7.375, 9.35, 17.535], [0.846, 2.782, 19.985], [-0.003, -0.002, 20.015], [-1.475, 4.342, 19.97], [-2.242, 1.644, 19.96], [-3.901, 5.843, 20.09], [-4.587, 3.151, 20.04], [-6.326, 7.345, 19.974], [-7.111, 4.637, 20.04], [-8.646, 8.906, 19.983], [-9.455, 6.149, 19.959], [-0.784, 2.144, 22.402], [2.334, 3.313, 22.402], [-3.122, 3.703, 22.402], [-0.004, 4.872, 22.402], [-5.46, 5.262, 22.402], [-2.342, 6.431, 22.402], [-7.798, 6.82, 22.402], [-4.68, 7.99, 22.402], [-10.136, 8.379, 22.402], [-7.019, 9.548, 22.402], [0.775, 2.728, 24.732], [-0.004, 0.0, 24.732], [-1.563, 4.287, 24.732], [-2.342, 1.559, 24.732], [-3.901, 5.846, 24.732], [-4.68, 3.118, 24.732], [-6.239, 7.405, 24.732], [-7.019, 4.677, 24.732], [-8.578, 8.964, 24.732], [-9.357, 6.236, 24.732]]}, "structure_relaxed_by_DFT": {"cell_angstrom": [[3.897, 3.897, 0.0], [-11.691, 7.794, 0.0], [0.0, 0.0, 30.232]], "elements": ["Sr", "Sr", "Sr", "Sr", "Sr", "O", "O", "O", "O", "O", "Ti", "Ti", "Ti", "Ti", "Ti", "O", "O", "O", "O", "O", "O", "O", "O", "O", "O", "Sr", "Sr", "Sr", "Sr", "Sr", "O", "O", "O", "O", "O", "Ti", "Ti", "Ti", "Ti", "Ti", "O", "O", "O", "O", "O", "O", "O", "O", "O", "O", "Sr", "Sr", "Sr", "Sr", "Sr", "O", "O", "O", "O", "O", "Ti", "Ti", "Ti", "Ti", "Ti", "O", "O", "O", "O", "O", "O", "O", "O", "O", "O", "Nb", "Nb", "Nb", "Nb", "Nb", "Nb", "Nb", "Nb", "Nb", "Nb", "Nb", "Nb", "Nb", "Nb", "Nb", "Nb", "Nb", "Nb", "Nb", "Nb", "Nb", "Nb", "Nb", "Nb", "Nb", "Nb", "Nb", "Nb", "Nb", "Nb", "Nb", "Nb", "Nb", "Nb", "Nb", "Nb", "Nb", "Nb", "Nb", "Nb"], "positions_angstrom": [[-7.793, 7.795, 5.688], [-3.896, 3.898, 5.688], [-3.896, 7.795, 5.688], [-11.69, 7.795, 5.688], [0.001, 3.898, 5.688], [-5.846, 9.743, 5.5], [-1.949, 5.846, 5.5], [-5.846, 5.846, 5.5], [1.948, 1.948, 5.5], [-1.949, 1.948, 5.5], [-5.844, 9.743, 7.4], [-1.947, 5.846, 7.4], [-5.844, 5.846, 7.4], [-9.741, 9.743, 7.4], [-1.947, 1.949, 7.4], [-7.794, 9.743, 7.446], [-3.897, 5.846, 7.446], [-7.794, 5.846, 7.446], [0.0, 1.949, 7.446], [0.0, 5.846, 7.446], [-5.844, 7.794, 7.447], [-1.947, 3.897, 7.447], [-5.844, 3.897, 7.447], [-9.741, 7.794, 7.447], [1.95, 3.897, 7.447], [-7.794, 7.794, 9.417], [-3.897, 3.897, 9.417], [-3.897, 7.794, 9.417], [0.0, 0.0, 9.417], [0.0, 3.897, 9.417], [-5.846, 9.743, 9.417], [-1.949, 5.846, 9.417], [-5.846, 5.846, 9.417], [1.948, 1.948, 9.417], [-1.949, 1.948, 9.417], [-5.853, 9.768, 11.349], [-1.955, 5.843, 11.302], [-5.84, 5.848, 11.302], [1.948, 1.948, 11.324], [-1.943, 1.923, 11.349], [-7.786, 9.76, 11.377], [-3.897, 5.845, 11.358], [-7.764, 5.846, 11.41], [-0.008, 1.931, 11.377], [-0.029, 5.845, 11.41], [-5.836, 7.781, 11.424], [-1.957, 3.91, 11.424], [-5.845, 3.897, 11.341], [-9.717, 7.798, 11.356], [1.924, 3.892, 11.356], [-7.814, 7.86, 13.243], [-3.898, 3.851, 13.181], [-3.896, 7.84, 13.181], [-7.795, 11.691, 13.285], [0.019, 3.831, 13.243], [-5.823, 9.788, 13.32], [-2.078, 5.978, 13.423], [-5.717, 5.712, 13.424], [1.948, 1.948, 13.317], [-1.971, 1.903, 13.32], [-5.831, 9.81, 15.282], [-1.896, 5.739, 15.287], [-5.898, 5.953, 15.288], [-9.744, 9.742, 15.261], [-1.964, 1.881, 15.282], [-7.714, 9.418, 15.339], [-3.903, 5.844, 16.399], [-7.724, 6.294, 15.359], [-0.082, 2.273, 15.34], [-0.072, 5.397, 15.358], [-5.294, 7.812, 15.306], [-2.503, 3.878, 15.306], [-5.849, 3.894, 15.804], [-10.043, 7.849, 15.35], [2.247, 3.842, 15.35], [-0.434, 2.288, 17.504], [2.385, 3.599, 17.514], [-2.923, 3.832, 17.383], [0.099, 5.086, 17.533], [-5.456, 5.192, 17.783], [-2.345, 6.496, 17.782], [-7.895, 6.605, 17.533], [-4.876, 7.86, 17.384], [-10.182, 8.092, 17.515], [-7.363, 9.403, 17.504], [0.842, 2.778, 19.938], [-0.002, -0.0, 19.994], [-1.469, 4.315, 19.933], [-2.25, 1.627, 19.911], [-3.9, 5.845, 20.039], [-4.594, 3.145, 20.002], [-6.33, 7.375, 19.934], [-7.103, 4.648, 20.003], [-8.64, 8.912, 19.938], [-9.445, 6.167, 19.911], [-0.782, 2.144, 22.305], [2.336, 3.313, 22.305], [-3.12, 3.702, 22.305], [-0.002, 4.872, 22.305], [-5.458, 5.261, 22.305], [-2.341, 6.43, 22.305], [-7.796, 6.82, 22.305], [-4.679, 7.989, 22.305], [-10.135, 8.379, 22.305], [-7.017, 9.548, 22.305], [0.777, 2.728, 24.636], [-0.002, 0.0, 24.636], [-1.561, 4.287, 24.636], [-2.341, 1.559, 24.636], [-3.899, 5.846, 24.636], [-4.679, 3.118, 24.636], [-6.238, 7.405, 24.636], [-7.017, 4.677, 24.636], [-8.576, 8.964, 24.636], [-9.355, 6.236, 24.636]]}, "notes_on_the_results": {"warnings": ["The ceramic's top, from which the height is taken, is at its highest O, and 1.16 Å above the bare face's. Of the atoms in its outer 1 Å, 6 of 10 O have risen by 0.11 to 1.16 Å and 5 of 5 Ti have risen by 0.11 to 0.14 Å. The rest have kept their heights within 0.1 Å."]}, "run_times": ["search of a film's placings with PET-MAD (115 atoms): 115 s on 16 vCPUs (AMD EPYC).", "r²SCAN+rVV10 relaxation of a slab, 5 runs (40 to 115 atoms): 79 to 1,033 s each on 16 vCPUs (AMD EPYC, Intel Xeon).", "r²SCAN+rVV10 levels of a slab (115 atoms): 112 s on 16 vCPUs (AMD EPYC)."]}